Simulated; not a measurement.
{"formula": "CoRuGaAl", "space_group": "F-43m", "property": "optical response and colour of a metal", "method": {"name": "r²SCAN", "program": "dft", "known_error": "In our tests on 21 metals, its reflectance near 633 nm missed the measured one by 4 percentage points in the median, but by 19 to 28 in copper, TiN and AuAl₂, and in an earlier test by 38 in VN."}, "notes": ["The spectrum is that of independent particles, without local fields or spin–orbit coupling. The free electrons' damping isn't calculated, but taken as 0.1 eV. The transitions between bands are smeared by 0.1 eV, and their lifetimes, which would smooth peaks and dips, are left out.", "A reflectance is a flat surface's at normal incidence, and the colour is that of its mirror reflection in daylight. They and ε are means over polarisations. The film is free-standing and has that mean ε, and the sunlight is AM1.5G. The sphere is far smaller than the wavelength, and a value for a range is a mean over photon energy. The dip is the lowest clear local minimum from 390 to 750 nm, and its place is only rough.", "These are the figures of the magnetic order that is given, and can change much with that order. The plasma energy and colour can be far off if the moments are false. Its magnetic order, with its orbitals, has less symmetry than the structure, and so adds to any difference between polarisations. Domains, or warmth, would average that part out.", "The lowest plasmon is taken as the first energy at which ε₁ rises through zero with an ε₂ under 2, or under 5 if that zero is sharp. The strongest peak of energy loss can lie far higher. Over 8 eV ε₁ often grazes zero, so the plasmon can be many eV wide, and another zero could have counted. Its energy hasn't been tested against measurement.", "The remaining notes are on the crystal's structure and ground state.", "r²SCAN puts the magnetic metals Cr, Fe and Co too low in energy beside many of their compounds, so one that has been made can seem unstable, most of all where that element is among its competing phases."], "caution": "The crystal's structure or ground state is in some doubt; see the notes after the results.", "structure": {"cell": {"a": 5.854}, "sites": [["Co", "4a", 0, 0, 0], ["Ru", "4b", 0.5, 0.5, 0.5], ["Ga", "4c", 0.25, 0.25, 0.25], ["Al", "4d", 0.75, 0.75, 0.75]], "relaxed_in": "r²SCAN", "starting_structure": "a calculated one from the Alexandria database"}, "values": {"unscreened_plasma_energy_of_free_electrons_eV": 5.03, "polarisation_of_plasmon_and_onset": "in the direction in which the crystal conducts best", "lowest_plasmon_eV": 20.11, "interband_onset_eV": null, "reflectance_percent": {"450 nm": 44, "550 nm": 50, "633 nm": 55, "650 nm": 55}, "permittivity_at_633_nm": {"ε1": -1.5, "ε2": 20}, "dip_in_reflectance": {"wavelength_nm": 420, "reflectance_percent": 39}, "interband_ε2": {"0.5 eV": 35, "0.75 eV": 29, "1 eV": 18, "1.25 eV": 18, "1.5 eV": 17, "2 eV": 18, "3 eV": 11, "5 eV": 5.9}, "plasmonic_quality_−ε1/ε2_at_633_nm": 0.07, "colour_CIELAB": {"L*": 76, "a*": 0, "b*": 8, "C*": 8}, "sunlight_absorbed_by_an_opaque_piece_percent": 45, "daylight_through_a_10_nm_film_percent": 29, "width_of_hyperbolic_range_eV": null, "absorption_of_a_small_sphere_in_water_um2_per_um3": {"400 to 700 nm": 18, "700 to 1350 nm": 7.1}, "mean_interband_ε2_from_800_to_2500_nm": 23}, "ground_state": {"method": "r²SCAN", "program": "dft", "energy_above_hull_meV_per_atom": 32, "magnetic_order": "antiferromagnetic"}, "notes_on_the_results": {"notes": ["The free electrons' plasma energy is 5.03 eV (5.4 at 42° from a, 5.4 at 36° from c and 4.1 at 55° from c). The plasmon is given for light polarised in the direction in which the crystal conducts best. That polarisation's ε₁ first rises through zero at 1.41 eV, but with an ε₂ of 17 that is too damped to count as a plasmon. The lowest zero that is sharp, or has little loss, is the plasmon at 20.11 eV.", "For light polarised in the direction in which the crystal conducts best, the ε₂ of the transitions between bands is already over 1 at 0.3 eV, the lowest energy that is looked at, so no onset is given. A clear window, in which it stays under 1 just above the plasmon, is looked for only where the plasmon lies under 5 eV.", "At 633 nm, depending on the polarisation, the reflectance runs from 54 to 57%, a contrast of 3 points.", "Between 0.5 and 5 eV, a small sphere of it in water absorbs with its most prominent peak at 4.28 eV, where its cross-section for each volume is 51 μm² per μm³ and ε is 0.37 + 6.5i for the polarisation that absorbs most. The sphere's plasmon needs ε₁ near −3.5 and a small ε₂.", "From 2.34 eV to 2.76 eV, ε₁ is negative for one polarisation and positive for another, and that is the widest of several such stretches. But to count as hyperbolic it has to be larger in size than ε₂ in both, and no such range is 0.05 eV wide. Within that stretch it comes nearest at 2.56 eV, where ε is −2.5 + 10i at 55° from c and 1.9 + 13i at 45° from b.", "The order of its spins splits polarisations that the structure makes alike, so its contrast between polarisations and any hyperbolic range may owe something to that order, and aren't given as values.", "The remaining notes are on the crystal's structure and ground state.", "Only some starts reach its moments, and DFT often gives such a metal moments that the real one lacks, so this one's may not be real."]}, "run_times": {"this_property": ["r²SCAN single point with independent-particle optics (8 atoms, 2,048 k-points, 103 bands, k·p interpolation between the k-points, spin-polarised): 1.9 min on 16 vCPUs (AMD EPYC)."]}}